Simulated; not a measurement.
{"formula": "ZnIn2O4", "space_group": "Fd-3m", "property": "band gap", "method": {"name": "HSE06, without phonons or spin–orbit coupling, but for the values that name the coupling", "program": "dft", "known_error": "In our tests on 31 oxides and halides of Zn, Cd, Ga, In, Ge, Sn or Sb, HSE06's gap was nearly always narrower than the measured one, by 0.55 eV on average."}, "caution": "The crystal's structure or ground state is in some doubt; see the notes after the results.", "structure": {"origin_choice": 2, "cell": {"a": 8.925}, "sites": [["Zn", "8a", 0.125, 0.125, 0.125], ["In", "16d", 0.5, 0.5, 0.5], ["O", "32e", 0.256, 0.256, 0.256]], "relaxed_in": "r²SCAN", "starting_structure": "a calculated one from the Materials Project"}, "values": {"band_gap_eV": 2.95, "gap_type": "indirect, but nearly direct", "valence_top_at": "L", "conduction_bottom_at": "Γ", "least_direct_gap_eV": 2.97, "least_direct_gap_at": "Γ", "band_gap_with_spin_orbit_eV": 2.95}, "ground_state": {"method": "r²SCAN", "program": "dft", "energy_above_hull_meV_per_atom": 33, "band_gap_eV": 1.92, "magnetic_order": "none"}, "notes_on_the_results": {"notes": ["Spin–orbit coupling doesn't change the gap in r²SCAN on this structure, and so is taken not to change HSE06's.", "The remaining notes are on the crystal's structure and ground state.", "Learned potentials relaxed some other structures of this formula and put them higher, and DFT didn't calculate them, so one may still be lower."]}, "run_times": {"this_property": ["HSE06 single point (14 atoms, 4×4×4 k-mesh): 12 s on 16 vCPUs (AMD EPYC).", "r²SCAN+SOC single point with band energies (14 atoms, 4×4×4 k-mesh, with a search for the band edges over many further k-points): 51 s on 16 vCPUs (Intel Xeon).", "Together these used 17 vCPU-minutes.", "Of these, the runs added for a study of the band edges with spin–orbit coupling (methods run: r²SCAN+SOC) used 14 vCPU-minutes.", "A calculation may also rest on runs that weren't added for it."]}}